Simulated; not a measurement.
{"formula": "LaNiAu", "space_group": "C2/m", "property": "plasma frequency and Fermi velocity", "method": {"name": "r²SCAN", "program": "The DFT code and BoltzTraP2 26.3.1", "known_error": "In our tests on 28 metals, its plasma frequencies missed the measured ones by 13% in the median and were mostly too high, most of all in the magnets Fe and FeSn, at 1.7 and 2.6 times the measured."}, "notes": ["BoltzTraP2 interpolated the bands from 3302 irreducible k-points. The sums over the Fermi surface are at 300 K, without spin–orbit coupling. The plasma frequency is Drude's, unscreened. All electrons are taken to have one mean free path λ, which isn't calculated. Correlations that make electrons heavier are left out."], "structure": {"cell": {"a": 16.442, "b": 4.13, "c": 3.997, "beta": 101.48}, "sites": [["La", "4i", 0.1109, 0, 0.3478], ["Ni", "4i", 0.4643, 0, 0.2202], ["Au", "4i", 0.3062, 0, 0.08]], "relaxed_in": "r²SCAN", "starting_structure": "a calculated one from the Alexandria database"}, "values": {"plasma_frequency_eV": 3.22, "rms_fermi_velocity_1e5_m_per_s": 3.65, "resistivity_times_mean_free_path_1e-16_ohm_m2": 18.9, "lowest_plasma_frequency_eV": 3.09, "highest_plasma_frequency_eV": 3.43, "resistivity_times_mean_free_path_along_best_axis_1e-16_ohm_m2": 17.4, "resistivity_times_mean_free_path_along_worst_axis_1e-16_ohm_m2": 19.9}, "ground_state": {"method": "r²SCAN", "program": "dft", "energy_above_hull_meV_per_atom": 63, "magnetic_order": "none"}, "notes_on_the_results": {"notes": ["The plasma frequency is 3.43 eV along b, 3.13 at 25° from the normal to the ab plane and 3.09 at 13° from [10−1], with a root mean square of 3.22. On their own k-mesh, these sums have 0.66 states per eV and atom at the Fermi level.", "The resistivity times λ is 17.4 × 10⁻¹⁶ Ω m² along b, 19.7 normal to the ab plane and 19.9 along a, with a harmonic mean of 18.9."]}, "run_times": {"this_property": ["r²SCAN single point with band energies (6 atoms, 320 k-points, bands at 164 k-points): 21 s on 4 vCPUs (AMD EPYC).", "r²SCAN single point with band energies, 7 runs (6 atoms, 320 k-points): from 11 s (bands at 432 k-points) to 28 s (bands at 1,651 k-points) on 16 vCPUs (AMD EPYC), summing to 2.0 min.", "BoltzTraP2, band interpolation and Boltzmann transport, 3 runs (6 atoms, 6 bands): from 5 s (164 irreducible k-points) to 12 s (1,138 irreducible k-points) on 4 vCPUs, summing to 23 s.", "BoltzTraP2, band interpolation and Boltzmann transport (6 atoms, 6 bands, 3,302 irreducible k-points): 26 s on 32 vCPUs (AMD EPYC).", "Together these used 49 vCPU-minutes."]}}